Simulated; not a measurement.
{"formula": "Zr8MnGa2", "space_group": "Immm", "property": "plasma frequency and Fermi velocity", "method": {"name": "r²SCAN", "program": "The DFT code and BoltzTraP2 26.3.1", "known_error": "In our tests on 28 metals, its plasma frequencies missed the measured ones by 13% in the median and were mostly too high, most of all in the magnets Fe and FeSn, at 1.7 and 2.6 times the measured."}, "notes": ["BoltzTraP2 interpolated the bands from 2620 irreducible k-points. The sums over the Fermi surface are at 300 K, without spin–orbit coupling. The plasma frequency is Drude's, unscreened. All electrons are taken to have one mean free path λ, which isn't calculated. Correlations that make electrons heavier are left out.", "These are the figures of the magnetic order that is given, and can change much with that order.", "The remaining notes are on the crystal's structure and ground state.", "r²SCAN can give a metal moments that are too large, or that the real one lacks, and can choose the wrong order."], "caution": "The crystal's structure or ground state is in some doubt; see the notes after the results.", "values": {"plasma_frequency_eV": 1.96, "rms_fermi_velocity_1e5_m_per_s": 2.13, "resistivity_times_mean_free_path_1e-16_ohm_m2": 29.9, "lowest_plasma_frequency_eV": 1.67, "highest_plasma_frequency_eV": 2.19, "resistivity_times_mean_free_path_along_best_axis_1e-16_ohm_m2": 27.0, "resistivity_times_mean_free_path_along_worst_axis_1e-16_ohm_m2": 37.6}, "structure": {"cell": {"a": 4.968, "b": 6.459, "c": 14.024}, "sites": [["Zr", "4g", 0, 0.2585, 0], ["Zr", "4i", 0, 0, 0.1833], ["Zr", "8l", 0, 0.2337, 0.3675], ["Mn", "2b", 0, 0.5, 0.5], ["Ga", "4j", 0.5, 0, 0.3133]], "relaxed_in": "r²SCAN", "starting_structure": "a calculated one from the Alexandria database"}, "ground_state": {"method": "r²SCAN", "program": "dft", "energy_above_hull_meV_per_atom": 143, "magnetic_order": "antiferromagnetic"}, "notes_on_the_results": {"notes": ["The plasma frequency is 2.19 eV along b, 1.99 along a and 1.67 along c, with a root mean square of 1.96. On their own k-mesh, these sums have 0.66 states per eV and atom at the Fermi level.", "The resistivity times λ is 27.0 × 10⁻¹⁶ Ω m² along a, 27.3 along b and 37.6 along c, with a harmonic mean of 29.9.", "The remaining notes are on the crystal's structure and ground state.", "In its magnetic order, a distortion shifts atoms by up to 0.05 Å, which is averaged out in the structure that is given."]}, "run_times": {"this_property": ["r²SCAN single point with band energies, 16 runs (22 atoms, 240 k-points, spin-polarised): from 77 s (bands at 53 k-points) to 3.9 min (bands at 392 k-points) on 16 vCPUs (AMD EPYC), summing to 42 min.", "BoltzTraP2, band interpolation and Boltzmann transport, 5 runs (22 atoms, 26 bands): from 5 s (53 irreducible k-points) to 45 s (2,620 irreducible k-points) on 4 vCPUs (AMD EPYC), summing to 71 s.", "Together these used 11 vCPU-hours."]}}